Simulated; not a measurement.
{"formula": "Mo2O4(P2O7)", "space_group": "Pnma", "property": "point defect", "of": {"defect": "Cl on O's site", "site": ["O", "4c", 0.046, 0.25, 0.0758]}, "method": {"name": "r²SCAN supercell at one k-point, searched from several starting structures in PBEsol, relaxed in VASP, given its energies by single points in our DFT code, corrected for its size, and set against HSE06's band edges", "program": "VASP 6.6.1 for the supercells' structures, with our DFT code for their energies, our DFT code for the band edges and the permittivity, and pydefect 0.10.1 for the correction", "known_error": "Twenty donors' levels were 0.15 eV from measured ones on average, but the seven deeper than 0.1 eV were 0.4 off and the worst 1.4; formation energies were 0.5 eV off for Schottky and Frenkel pairs, nearly all in halides, and a like calculation of neutral oxygen vacancies was 0.8 eV off. All those tests but the oxygen vacancies' had VASP's energies for the supercells, and not our DFT code's. The cells weren't relaxed again in our DFT code, which would usually change the energies only slightly. A capture's relaxation and emission peak are more sensitive to that."}, "notes": ["Only the nearest neighbours are listed, so longer bonds may be left out. In such a compound of Mo, HSE06's gap may be too wide as well as too narrow, and the levels' depths err with it. The edges' error also passes into the formation energies of charged states, and of those with a shallow or localised carrier.", "The remaining notes are on the crystal's structure and ground state.", "A real form can lie above another if it is made at high pressure or temperature. DFT can also misrank two forms, as r²SCAN puts rutile above anatase, and hcp Co above bcc.", "In a wide-gap oxide of Ti, V, Nb, Ta, Mo or W, the gap in r²SCAN is typically 0 to 15% below the measured edge of absorption, by our tests."], "caution": "Some of these results are doubtful; see the notes after them.", "structure": {"cell": {"a": 12.681, "b": 6.315, "c": 10.621}, "sites": [["Mo", "4c", -0.0005, 0.25, 0.2231], ["Mo", "4c", 0.2498, 0.25, 0.4778], ["P", "4c", 0.0306, 0.25, 0.6883], ["P", "4c", 0.3436, 0.25, 0.9861], ["O", "4c", 0.046, 0.25, 0.0758], ["O", "4c", 0.107, 0.25, 0.5806], ["O", "4c", 0.112, 0.25, 0.3145], ["O", "4c", 0.3299, 0.25, 0.6019], ["O", "4c", 0.3363, 0.25, 0.3516], ["O", "4c", 0.4101, 0.25, 0.1006], ["O", "4c", 0.414, 0.25, 0.8633], ["O", "8d", 0.037, 0.0547, 0.7719], ["O", "8d", 0.2265, 0.5558, 0.4703]], "relaxed_in": "r²SCAN", "starting_structure": "a measured one from the Crystallography Open Database"}, "values": {"host_band_gap_eV": 4.22, "stable_charges": [1, 0], "further_charges_may_be_stable": true, "transition_levels": [{"charges": "+1/0", "above_valence_band_eV": 2.68, "below_conduction_band_eV": 1.54}], "formation_energy_with_fermi_level_at_valence_band_top_eV": {"+1": -1.51, "0": 1.17}, "formation_energy_with_fermi_level_in_mid_gap_eV": 0.6, "growth_for_these_energies": {"favours_the_defect": "most", "chemical_potentials_from_elements_at_0_K_eV": {"Cl": -1.2, "O": -1.1}, "in_equilibrium_with": ["Cl₂ gas at 1000 K and 1 bar", "solid Mo₃O₆(P₂O₇) (structure by analogy)", "solid Mo₂O₂(PO₄)(P₂O₇) from the Materials Project"]}, "unpaired_electrons": {"+1": 0, "0": 1}, "capture_of_a_carrier": {"charge_before": 0, "captures": "hole", "zero_phonon_line_eV": 2.68, "relaxation_energy_eV": 0.8, "mean_phonon_energy_meV": 96, "huang_rhys_factor": null, "classical_barrier_to_nonradiative_capture_eV": null, "emission_peak_if_radiative_eV": 1.88, "emission_width_at_300_K_eV": 0.67}}, "ground_state": {"method": "r²SCAN", "program": "our DFT code", "energy_above_hull_meV_per_atom": 17, "magnetic_order": "none"}, "notes_on_the_results": {"notes": ["Charges from +1 to −1 were calculated, in a supercell of 120 atoms whose images lie 12.4 Å apart. There, at one mean-value k-point, away from Γ, VASP relaxed eleven defect structures with PBEsol, and then, with r²SCAN, the best at each charge that the defect held. A relaxation stops, often at its first step in the second functional, once it is predicted to gain under 4 meV more in the first or 8 meV in the second, and that gain is counted. One that runs out of steps may have up to 50 meV left. The size correction (after Kumagai and Oba) uses a static permittivity of 5.9 to 10.5 by axis. Of three sites it is on the one that is lowest at a charge of +1, by 1.64 and 2.54 eV in PBEsol. Its other charges were started only there, and on another site its levels may differ. Of the nine sites that O has, only three were calculated.", "Aligned by the mean electrostatic potential, HSE06's valence-band top lies 0.76 eV below r²SCAN's, and its conduction-band bottom 0.35 eV above r²SCAN's, whose gap is 3.10 eV with the supercell's settings. Unless it is said below, a deep level stays put while those edges move, so its depth changes by that edge's shift.", "The formation energies and levels are from single points in our DFT code with r²SCAN, at the same k-point, on the structures that VASP relaxed: the perfect cell's and the defect's at charges of +1, 0 and −1. The elements' energies are our DFT code's too, as the chemical potentials are. The structures, the spins, the orbitals that decide which states count and the relaxation that follows a capture are VASP's. So are r²SCAN's own gap and band edges above, and the energy by which the perfect crystal traps a carrier, which therefore compares only roughly with the energies here.", "At a charge of +1, it has 1 Mo at 2.25 Å, where O had 1 Mo at 1.67 Å, and lies 0.4 Å off the site. At a charge of 0, with one unpaired electron and 80% of the atoms' spin on one Mo, it has 1 Mo at 2.27 Å, where O had 1 Mo at 1.67 Å, and lies 0.4 Å off the site.", "At a charge of 0 the defect can capture a hole from the valence-band top, which frees 2.68 eV. The atoms then move, by 1.8 amu^½ Å in mass-weighted distance, and give 0.80 eV to phonons, so the emission peaks at 1.88 eV. Of that relaxation, 0.30 eV is the correction for the cell's size, mostly for the ions' polarisation beyond it. The motion and its forces are only those within the cell. By the forces that set off that motion, the phonons' mean energy is 96 meV. That makes the band 0.65 eV wide at half its height in the cold, and 0.67 eV at 300 K. The classical barrier to capture and the Huang–Rhys factor are too sensitive to the small forces that were left on the initial structure to be given. Any error in HSE06's gap passes into these energies. Stiff modes rule the phonons' mean energy, so a Huang–Rhys factor made from it would be a lower bound. The hole is taken from its band's edge, though by this method it first traps itself in this crystal, by 0.82 eV, which would lower the zero-phonon line by as much. In our tests in GaN, this method's emission peaks were 0.15 to 0.9 eV too low.", "At a charge of −1 the extra electrons spread widely from each of the search's usual starting structures that settled in PBEsol, whose conduction band lies too low. So three distorted starting structures were relaxed again at a k-point where that band lies 0.06 eV higher. None gave a settled structure with those electrons localised in the gap. A DX centre isn't ruled out.", "These numbers aren't settled, and are only for information. With the Fermi level at the valence-band top, the formation energy came out at 6.24 eV at a charge of −1.", "Cl₂ and O₂ are taken as no richer than at 1000 K and 1 bar, and all else is at 0 K. With the Fermi level less than 1.51 eV above the valence-band top its energy is below zero, so it would form until it had pushed the Fermi level back. The supercell's shape and volume were held, and the strain around this Cl reaches its images, so the formation energies may be too high or too low.", "The remaining notes are on the crystal's structure and ground state.", "The crystal lies 17 meV per atom above another structure of this formula, one built by analogy with a form of W₂P₂O₁₁, in space group Pnma too but with its atoms arranged differently."]}, "run_times": {"this_property": ["Our DFT code, r²SCAN single point (60 atoms, 12 k-points): 30 s on 4 vCPUs (AMD EPYC).", "Our DFT code, HSE06 single point with band energies (60 atoms, 12 k-points, bands at 2 k-points): 5.6 min on 32 vCPUs (AMD EPYC).", "Our DFT code, r²SCAN single point with band energies (60 atoms, 45 k-points, bands at 4 k-points): 19 s on 16 vCPUs (AMD EPYC).", "Our DFT code, r²SCAN DFPT Γ-point phonons, permittivity and Born charges with their ground state (60 atoms, 12 k-points, further k-points of its own for the field's response): 3.7 min on 16 vCPUs (AMD EPYC).", "pydefect, finite-size charge corrections, 13 runs: 3 s each on 4 vCPUs (AMD EPYC), summing to 39 s.", "Our DFT code, r²SCAN single point, 4 runs (120 atoms, 1 k-point): from 51 s (charged cell) to 2.5 min (spin-polarised) on 4 vCPUs (Intel Xeon), summing to 6.6 min.", "Its runs, timed or not, include those on the perfect crystal, and any on an element, but not those behind its hull of competing phases."]}}